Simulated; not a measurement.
{"formula": "Ca2(HF)2(AsF6)(HF2)2F", "space_group": "P4_322", "property": "orbital make-up of the electronic states", "method": {"name": "r²SCAN, with Löwdin's projections of the states", "program": "our DFT code", "known_error": "In our tests on 61 crystals, our DFT code and VASP agreed within 0.05 eV on a centre and 1 point on a share nine times in ten, but another choice of orbitals often changes a share by 10 to 60% of itself, and typically moves a centre by 0.1 eV, or by 0.3 for an early metal's d and 0.7 for a metal's p."}, "notes": ["Our DFT code projects the states on free atoms' orbitals, made orthogonal by Löwdin's method, and our own script averages over energy, so counts and shares are approximate.", "A shell's centre is the mean energy of the middle 80% of its filled states, over all its element's atoms, and its marks are the means around their 10% and 90% points. Its count includes its share of the bonds, so a formally empty shell has one too.", "What a shell has below the lowest energy that is counted, as in the 2s bands of N, O and F, is left out, so its count can be short.", "Energies are from the valence-band top, and states are counted down to −12 eV, or −17 for As 4s. A shell may have gaps between its marks, so its centre is a mean and needn't be a level. Weight in a distant band can pull a mark far out, and the centre too.", "The shares of the highest filled and the lowest empty state are means over any states that are degenerate with them. Those within 0.3 eV can differ, since a flatter band nearby can outweigh that state.", "The rest of the states lies in shells that aren't named, such as most elements' outer s, or in no orbital, as between the atoms. Most metals' empty p shells aren't projected on, so their neighbours' counts and shares take in part of that weight.", "The empty d shell of Ca is projected on for the shares, and not for the counts.", "The d shell of Ca is wide enough to take in part of the neighbours' states, so its weight in the filled states can be too high.", "The remaining notes are on the crystal's structure and ground state.", "The gap of a halide in r²SCAN is typically 25 to 35% too narrow, by our tests."], "values": {"filled_shells": {"As 4s": {"electrons_per_atom": 0.6, "centre_eV": -8.87, "lower_mark_eV": -9.0, "upper_mark_eV": -8.8}, "As 4p": {"electrons_per_atom": 0.9, "centre_eV": -5.13, "lower_mark_eV": -5.3, "upper_mark_eV": -4.0}, "H 1s": {"electrons_per_atom": 0.3, "centre_eV": -4.89, "lower_mark_eV": -5.2, "upper_mark_eV": -4.3}, "F 2p": {"electrons_per_atom": 5.6, "centre_eV": -1.64, "lower_mark_eV": -4.9, "upper_mark_eV": -0.3}}, "shares_within_0.3_eV_of_the_valence_band_top_percent": {"F 2p": 99, "Ca 3d": 1}, "shares_within_0.3_eV_of_the_conduction_band_bottom_percent": {"As 4s": 43, "F 2p": 35, "Ca 3d": 6, "the rest": 16}, "shares_of_the_highest_filled_state_percent": {"F 2p": 99, "Ca 3d": 1}, "shares_of_the_lowest_empty_state_percent": {"As 4s": 39, "F 2p": 31, "Ca 3d": 6, "H 1s": 1, "the rest": 23}}, "structure": {"cell": {"a": 7.151, "c": 17.485}, "sites": [["Ca", "8d", 0.259, 0.2719, 0.4634], ["As", "4a", 0, 0.2207, 0], ["H", "8d", 0.1101, 0.3677, 0.6268], ["H", "8d", 0.3842, 0.462, 0.3098], ["F", "4b", 0.5, 0.5137, 0], ["F", "8d", 0.0479, 0.1692, 0.2378], ["F", "8d", 0.0491, 0.2211, 0.9031], ["F", "8d", 0.0558, 0.2949, 0.5714], ["F", "8d", 0.1679, 0.3912, 0.0153], ["F", "8d", 0.1687, 0.4367, 0.6784], ["F", "8d", 0.2923, 0.437, 0.3504]], "relaxed_in": "r²SCAN", "starting_structure": "a measured one from the Crystallography Open Database"}, "ground_state": {"method": "r²SCAN", "program": "our DFT code", "energy_above_hull_meV_per_atom": 0, "magnetic_order": "none"}, "run_times": {"this_property": ["Our DFT code, r²SCAN single point with density of states, 2 runs (80 atoms, 48 k-points, 256-point k-mesh for the density of states): 6.0 to 6.1 min each on 16 vCPUs (AMD EPYC).", "Of these, the runs added for the analysis of the shells (methods run: r²SCAN) used 98 vCPU-minutes.", "Of these, the runs added for the analysis of the band edges (methods run: r²SCAN) used 96 vCPU-minutes.", "A calculation may also rest on runs that weren't added for it."]}}